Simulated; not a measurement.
{"formula": "Y3Rh2Si3", "space_group": "Cmcm", "property": "surface energy and work function", "of": {"face": "(0 1 0)", "termination": "2 Y, with 2 Si at 0.34 Å beneath it as cut"}, "method": {"name": "r²SCAN on a slab", "program": "dft", "known_error": "In our r²SCAN tests, work functions were 0.2 eV too low on average and up to 0.7 (37 faces of 16 crystals), and five elements' mean surface energies within 21% of measurement; compounds' are untested."}, "notes": ["The surface stress is rough: in our test on one face of a metal, it went from 0.8 to 1.9 N/m with the mesh and the thickness.", "The cut breaks 17.4 Y–Si (3.09 to 3.29 Å), 17.4 Y–Y (3.56 to 3.69 Å), 7.0 Y–Rh (3.17 Å) and 3.5 Si–Si (2.62 Å) bonds per nm², for the two new faces together.", "The slab is bare and stoichiometric. A learned potential (PET-OMat) chose its cut and starting positions, from which r²SCAN relaxed it. A reconstruction may have been missed, and no other thickness was tried."], "structure": {"cell": {"a": 4.177, "b": 10.655, "c": 13.749}, "sites": [["Y", "4c", 0, 0.1445, 0.25], ["Y", "8f", 0, 0.4203, 0.1136], ["Rh", "8f", 0, 0.2854, 0.5794], ["Si", "4c", 0, 0.8361, 0.25], ["Si", "8f", 0, 0.1117, 0.0396]], "relaxed_in": "r²SCAN", "starting_structure": "a calculated one from the Materials Project", "slab": {"atoms": 32, "thickness_A": 10.7, "surface_cell": {"a": 4.18, "b": 13.75, "gamma": 90.0}}}, "values": {"surface_energy_J_per_m2": 1.11, "work_function_eV": 2.98, "tensile_surface_stress_averaged_over_directions_N_per_m": 1.8, "outer_atoms_move_out_from_slab_middle_A": {"Y": -0.01}}, "ground_state": {"method": "r²SCAN", "program": "dft", "energy_above_hull_meV_per_atom": 5, "magnetic_order": "none"}, "run_times": {"this_property": ["The learned potential PET-OMat, first guess at the structure, which DFT may not use (16 atoms): 9 s on 4 vCPUs (AMD EPYC).", "The learned potential PET-OMat, screening and relaxations of candidate slabs, 3 runs (at most 112 atoms): from 53 s (1 face) to 5.2 min (14 faces) on 16 vCPUs (AMD EPYC), summing to 7.3 min.", "r²SCAN relaxation in a fixed cell, 3 runs (cell with vacuum): from 24 s (16 atoms, 81 k-points, 5 steps) to 3.1 min (80 atoms, 12 k-points, 8 steps) on 16 vCPUs (AMD EPYC), summing to 4.1 min.", "r²SCAN single point, 6 runs: from 24 s (16 atoms, 676 k-points) to 1.8 min (16 atoms, 768 k-points) on 16 vCPUs (AMD EPYC), summing to 5.3 min.", "Together these used 4.5 vCPU-hours.", "These runs were for 3 cuts of its faces together."]}}